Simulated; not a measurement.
{"formula": "NpPu2F8", "space_group": "C2/m", "property": "relaxed structure and formation energy", "method": {"name": "r²SCAN", "program": "dft", "known_error": "On compounds of Pa to Cm in our tests, with or without rVV10, it missed over 50 measured formation enthalpies by 0.07 to 0.08 eV per atom and 147 volumes by 2.2% on average."}, "notes": ["A learned potential took the relaxation's first steps, and DFT finished it. No distortion of lower symmetry was looked for, except any that an order of spins or orbitals brings, so the crystal may be unstable against one.", "The values with spin–orbit coupling rest on a further run, with no atom moved and the spins started along c. All the others leave it out. With Pa to Cm we haven't tested the coupling's effect on the formation energy against measurement, and it can differ much between functionals and between programs.", "The hull is built from a list of measured and predicted phases of these elements, in the same method. Most of those were relaxed by a learned potential and then loosely by DFT, which in a few left the potential's cell as it was.", "In our tests the cohesive energies of Th to Cm missed by up to 1 eV per atom.", "The density takes Pu's mass number as 244.", "The states at the Fermi level are averaged over about 0.1 eV.", "A label such as F1 counts that element's sites, in the structure's order.", "Our list of phases has no other structure of this formula, so none was compared.", "A partly filled 5f shell has several states in r²SCAN, and a calculation can end in one that is up to 0.1 eV per atom above the lowest, with another gap and another ranking of the magnetic orders. In our tests, r²SCAN's volumes for metals with moments on uranium, plutonium or americium ran from 6% too small to 15% too large.", "The moments on neptunium and plutonium are the spins alone, without the orbital moment, which opposes the spin and is usually as large or larger. The real moments on neptunium and plutonium, and their order, may be quite different, and in many such metals they vanish. With five 5f electrons plutonium's real moment is about 1 μB at most, and with six it is zero, so a larger spin here doesn't mean a larger real moment.", "Neptunium and plutonium have no stable isotopes, so this crystal is radioactive.", "Without a U, r²SCAN can turn an insulating oxide or halide with moments into a metal.", "r²SCAN can give a metal moments that are too large, or that the real one lacks, and can choose the wrong order."], "caution": "Some of these results are doubtful; see the notes after them.", "structure": {"cell": {"a": 13.953, "b": 4.043, "c": 5.864, "beta": 113.44}, "sites": [["Np", "2a", 0, 0, 0], ["Pu", "4i", 0.3257, 0, 0.3258], ["F", "4i", 0.0963, 0, 0.4364], ["F", "4i", 0.1648, 0, 0.9405], ["F", "4i", 0.3006, 0, 0.709], ["F", "4i", 0.4783, 0, 0.2076]], "relaxed_in": "r²SCAN", "before_relaxation": {"source": "a calculated one from the Alexandria database", "space_group": "C2/m", "cell": {"a": 14.443, "b": 4.037, "c": 5.811, "beta": 111.04}, "sites": [["Np", "2a", 0, 0, 0], ["Pu", "4i", 0.322, 0, 0.32], ["F", "4i", 0.0958, 0, 0.4338], ["F", "4i", 0.165, 0, 0.9539], ["F", "4i", 0.2901, 0, 0.6952], ["F", "4i", 0.4714, 0, 0.2007]]}}, "values": {"formation_energy_eV_per_atom": -4.044, "energy_above_hull_meV_per_atom": 32, "cohesive_energy_eV_per_atom": 5.67, "band_gap_eV": 0.0, "states_at_fermi_level_per_eV_per_atom": 0.83, "unenhanced_sommerfeld_coefficient_mJ_per_K2_per_mol_of_atoms": 1.96, "density_g_per_cm3": 9.6, "volume_Å3_per_atom": 13.8, "magnetic_order": "ferromagnetic", "kind_of_order_is_decided_in_this_method": false, "net_moment_μB_per_formula_unit": 15.0, "formation_energy_with_spin_orbit_eV_per_atom": -3.969, "band_gap_with_spin_orbit_eV": 0.0, "states_at_fermi_level_with_spin_orbit_per_eV_per_atom": 0.85, "dimensions_of_bonding": 3, "is_polar": false, "nearest_neighbours_Å": {"Np–F": 2.37, "Pu–F": 2.41}, "neighbours": {"Np": "8 F (2 at 2.37, 4 at 2.44 and 2 at 2.46 Å) [distorted NpF₈ cube; 4 more F at 3.31 Å]", "Pu": "10 F (9 at 2.41 to 2.64 and 1 at 3.00 Å) [2 more F at 3.49 to 3.51 Å]", "F1": "1 Np at 2.37 Å and 2 Pu at 2.45 Å", "F2": "1 Np at 2.46 Å and 3 Pu (1 at 2.47 and 2 at 2.59 Å)", "F3": "3 Pu (1 at 2.41 and 2 at 2.64 Å)", "F4": "2 Np at 2.44 Å and 2 Pu at 2.49 and 3.00 Å"}, "lowest_mixture_of_other_formulas": [{"formula": "PuF3", "space_group": "P6_3cm", "share_of_atoms": 0.606, "formation_energy_eV_per_atom": -4.194, "structure_is_by_analogy": true}, {"formula": "NpF3", "space_group": "P6_3cm", "share_of_atoms": 0.364, "formation_energy_eV_per_atom": -4.219, "structure_is_by_analogy": true}, {"formula": "Pu", "space_group": "C2/m", "share_of_atoms": 0.03, "formation_energy_eV_per_atom": -0.025, "lies_below_the_elements_reference": true, "structure_is_from": "the Materials Project"}], "energy_above_that_mixture_meV_per_atom": 32}, "notes_on_the_results": {"notes": ["Through its 8 F, Np shares edges with 2 Np and 8 Pu, and corners with 2 Pu. Through its 10 F, Pu shares faces with 2 Pu, edges with 4 Np and 5 Pu, and a corner with 1 Np.", "The formation energy is relative to α-Np, distorted δ-Pu (not its usual form, antiferromagnetic in r²SCAN, unlike the real metal) and F₂ molecules.", "The magnetic order is undecided, since the lowest states are too close to rank with confidence.", "Its Fermi level lies less than 0.1 eV above a gap of about 0.4 eV, with 1 electron between them for every 11 atoms. DFT can miss strong correlation in the 5f bands of neptunium and plutonium, so the real states at the Fermi level may be quite different."]}, "run_times": {"relaxation_and_ground_state": ["The learned potential PET-OMat, first guess at the structure, which DFT may not use (11 atoms): 6 s on 4 vCPUs (AMD EPYC).", "r²SCAN single point (11 atoms, 64 k-points, spin-polarised): 2.6 min on 4 vCPUs (Intel Xeon).", "r²SCAN single point, 26 runs (spin-polarised): from 32 s (11 atoms, 200 k-points, light settings) to 18 min (44 atoms, 144 k-points) on 16 vCPUs (Intel Xeon), summing to 93 min.", "r²SCAN single point (22 atoms, 294 k-points, spin-polarised): 16 min on 32 vCPUs (Intel Xeon).", "r²SCAN relaxation, 6 runs (spin-polarised): from 3.1 min (11 atoms, 240 k-points, 8 steps) to 37 min (44 atoms, 80 k-points, 7 steps) on 16 vCPUs (Intel Xeon), summing to 76 min.", "r²SCAN relaxation, 3 runs (22 atoms, spin-polarised): from 17 min to 1.8 h (both of those: 288 k-points, 7 steps) on 32 vCPUs, summing to 2.7 h.", "r²SCAN relaxation, with its SCF unconverged (22 atoms, 288 k-points, spin-polarised): 12 min on 16 vCPUs (Intel Xeon).", "r²SCAN single point with band energies, 2 runs (11 atoms, 576 k-points, spin-polarised): 2.2 min (bands at 36 k-points) and 3.0 min (bands at 463 k-points) on 16 vCPUs (Intel Xeon).", "r²SCAN single point with density of states (11 atoms, 135 k-points, 1,080-point k-mesh for the density of states, spin-polarised): 68 s on 16 vCPUs (Intel Xeon).", "r²SCAN+SOC single point with density of states (11 atoms, 135 k-points, 1,080-point k-mesh for the density of states): 4.8 min on 16 vCPUs (Intel Xeon).", "Together these used 145 vCPU-hours."]}}